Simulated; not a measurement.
{"material": "amorphous B₀.₅Sc₀.₅O₀.₉₁N₀.₃₉ on GaN", "family": "amorphous insulators on GaN and silicon carbide", "design": {"channel": "GaN", "host": "Sc", "guest": "B", "share": 0.5, "nitrogen": 0.3}, "what": "one cell of amorphous B₀.₅Sc₀.₅O₀.₉₁N₀.₃₉", "formula": "Sc26B26N20O48", "method": "Quenched from the melt with the learned potential PET-MAD, which also gave the vibrations, and relaxed with its cell in r²SCAN (our DFT code). The gap with vibrations is from one snapshot, so its difference from the gap at rest is noisy. A gap is at Γ. It passes over one filled level for every 20 anions, and up to as many empty ones that are spread over fewer than ten atoms. The optical permittivity is from r²SCAN in VASP.", "check_against_measurements": {"summary": "Barriers for holes were compared with 18 photoemission values from three groups, mostly of simple oxides on GaN. A change of insulator within one group's values was 0.63 eV off, against 1.03 eV for predicting no change, but among the metal oxides alone it was hardly better than predicting no change. Barriers for electrons failed the same check (1.6 eV off, no better than no change), and oxynitrides, the interface's own dipole and the other properties are unchecked.", "properties": {"barrier for holes": {"bar": "missed, with an error in a change of 0.63 eV, where 0.5 was allowed and predicting no change gives 1.03", "least_change_taken_as_resolved": "0.65 eV"}}, "failed": {"barrier for electrons": "an error in a change of 1.63 eV, against a bar of 0.50 and 1.60 for predicting no change"}}, "known_limit": "Against 12 measured cases on GaN and SiC, ten of this method's conduction edges were within about 0.8 eV, as often high as low. MgO's was about 3 eV too low, and that of an oxide of Al and Ti 1.5 eV too high. So a change in the barrier for electrons between insulators was no better than predicting none.", "caveats": ["By our own rule, a cell is partly crystallised if its cations' strongest Bragg peak is over half a perfect crystal's. Glassy ones have 0.15 to 0.4 of it, and some lie between.", "The hybrid's gaps of these glasses can miss those of real films by about 2 eV either way. Silica's is 9.9 eV against a measured 8.9 (Afanas'ev and Stesmans, 2000), and MgO's barriers on GaN are 2.3 eV for holes and 0.1 for electrons, against a measured 1.2 and 2.8 (Supardan and colleagues, 2019)."], "quench_ps": 13.8, "partly_crystallised": false, "density_g_cm3": 2.783, "optical_permittivity_zz": 3.692, "gap_ev": {"r2scan": 3.584, "hse06": 4.625, "dielectric_dependent_pbe0": 5.577, "dielectric_dependent_pbe0_with_vibrations": 5.612}, "cations": {"B": {"anions_around": 2.923, "median_bond_angstrom": 1.402}, "Sc": {"anions_around": 5.692, "median_bond_angstrom": 2.127}}, "largest_force_left_ev_angstrom": 0.021, "structure_from_learned_potential": {"lattice_angstrom": [[11.483, 0.0, 0.0], [0.0, 11.483, 0.0], [0.0, 0.0, 11.483]], "sites_fractional": [["N", 0.9826, 0.4876, 0.9814], ["O", 0.0017, 0.0886, 0.1851], ["N", 0.9627, 0.1561, 0.8682], ["O", 0.7683, 0.8126, 0.8349], ["N", 0.1309, 0.6513, 0.2888], ["O", 0.6265, 0.805, 0.2419], ["O", 0.9545, 0.9638, 0.9484], ["Sc", 0.9463, 0.6528, 0.0698], ["Sc", 0.4878, 0.5254, 0.6329], ["Sc", 0.2689, 0.1239, 0.2253], ["O", 0.984, 0.0189, 0.7017], ["N", 0.7355, 0.9252, 0.521], ["O", 0.9762, 0.2626, 0.4475], ["N", 0.759, 0.6767, 0.0019], ["B", 0.8164, 0.6728, 0.3298], ["N", 0.5591, 0.671, 0.5041], ["Sc", 0.5599, 0.2694, 0.5596], ["B", 0.8236, 0.7461, 0.924], ["Sc", 0.0297, 0.6114, 0.8094], ["Sc", 0.7207, 0.5821, 0.5027], ["O", 0.5235, 0.5988, 0.1804], ["Sc", 0.3353, 0.7409, 0.7749], ["Sc", 0.6891, 0.6559, 0.1639], ["B", 0.2428, 0.3857, 0.3392], ["Sc", 0.3962, 0.491, 0.1227], ["Sc", 0.2349, 0.6008, 0.4199], ["B", 0.5068, 0.2479, 0.2515], ["O", 0.4487, 0.5453, 0.968], ["O", 0.2447, 0.0692, 0.8824], ["B", 0.6905, 0.3284, 0.2897], ["B", 0.8687, 0.3313, 0.4421], ["B", 0.2798, 0.3857, 0.5565], ["Sc", 0.2593, 0.4431, 0.8234], ["O", 0.009, 0.2185, 0.6697], ["Sc", 0.4504, 0.7486, 0.2225], ["Sc", 0.9964, 0.0753, 0.5251], ["B", 0.1175, 0.7617, 0.6197], ["O", 0.2091, 0.8241, 0.6679], ["O", 0.3131, 0.4658, 0.2879], ["N", 0.4934, 0.6453, 0.7804], ["Sc", 0.2585, 0.9978, 0.7165], ["N", 0.5631, 0.1984, 0.7407], ["B", 0.2125, 0.3099, 0.9871], ["N", 0.4535, 0.1381, 0.2576], ["O", 0.7377, 0.5789, 0.3253], ["B", 0.703, 0.3812, 0.8937], ["O", 0.6788, 0.4865, 0.8458], ["O", 0.3874, 0.9071, 0.7908], ["N", 0.1252, 0.7393, 0.0795], ["Sc", 0.972, 0.331, 0.8593], ["B", 0.2216, 0.0931, 0.9959], ["O", 0.7602, 0.6108, 0.675], ["B", 0.2065, 0.0488, 0.4399], ["B", 0.895, 0.0692, 0.9281], ["N", 0.3156, 0.0444, 0.3868], ["O", 0.6471, 0.1267, 0.5181], ["O", 0.2197, 0.2057, 0.0472], ["O", 0.205, 0.2862, 0.2803], ["Sc", 0.3841, 0.9474, 0.9708], ["O", 0.4445, 0.8866, 0.1238], ["O", 0.3816, 0.717, 0.3836], ["B", 0.4315, 0.0464, 0.3505], ["B", 0.4377, 0.6766, 0.4828], ["O", 0.3577, 0.6258, 0.5625], ["O", 0.514, 0.9608, 0.3578], ["N", 0.2275, 0.0036, 0.0823], ["O", 0.2025, 0.6042, 0.8072], ["B", 0.4596, 0.1569, 0.7177], ["B", 0.991, 0.4254, 0.0772], ["Sc", 0.0679, 0.9193, 0.075], ["O", 0.5281, 0.0566, 0.0056], ["O", 0.5004, 0.3163, 0.1474], ["O", 0.7098, 0.1045, 0.2537], ["O", 0.828, 0.0897, 0.4274], ["Sc", 0.6678, 0.6586, 0.8183], ["O", 0.6966, 0.3739, 0.18], ["O", 0.2725, 0.4058, 0.016], ["B", 0.0472, 0.0173, 0.2707], ["O", 0.4283, 0.4472, 0.7862], ["Sc", 0.6224, 0.8265, 0.4234], ["O", 0.0435, 0.9003, 0.2527], ["O", 0.9488, 0.8992, 0.4845], ["Sc", 0.0429, 0.3737, 0.5799], ["O", 0.4001, 0.3714, 0.5519], ["O", 0.2179, 0.3865, 0.6602], ["O", 0.9955, 0.3635, 0.1678], ["Sc", 0.9295, 0.8674, 0.7896], ["N", 0.7936, 0.2837, 0.3483], ["Sc", 0.5759, 0.9963, 0.1774], ["O", 0.1735, 0.0417, 0.5547], ["N", 0.1063, 0.0775, 0.362], ["B", 0.2429, 0.7294, 0.0368], ["N", 0.8649, 0.4254, 0.5195], ["B", 0.836, 0.8577, 0.4845], ["O", 0.6324, 0.4254, 0.5875], ["O", 0.1498, 0.3157, 0.886], ["N", 0.6378, 0.3234, 0.9816], ["N", 0.9497, 0.7354, 0.9113], ["O", 0.7804, 0.0765, 0.9484], ["O", 0.7915, 0.3229, 0.8331], ["O", 0.9764, 0.4578, 0.7321], ["B", 0.9874, 0.1305, 0.7519], ["B", 0.613, 0.3412, 0.0972], ["Sc", 0.0323, 0.2368, 0.283], ["B", 0.7291, 0.0463, 0.4963], ["O", 0.0192, 0.7464, 0.6891], ["B", 0.7752, 0.1549, 0.3356], ["O", 0.5802, 0.2985, 0.3372], ["N", 0.2014, 0.411, 0.4585], ["Sc", 0.6338, 0.1548, 0.9085], ["O", 0.3639, 0.1289, 0.6692], ["O", 0.2955, 0.6636, 0.1327], ["Sc", 0.0085, 0.7625, 0.3624], ["Sc", 0.7903, 0.4421, 0.691], ["B", 0.1722, 0.681, 0.1833], ["O", 0.3018, 0.7769, 0.9496], ["N", 0.8837, 0.6974, 0.2313], ["B", 0.4632, 0.5454, 0.8532], ["N", 0.8121, 0.7399, 0.4389], ["O", 0.1201, 0.7096, 0.5124]]}, "structure_after_r2scan": {"lattice_angstrom": [[11.45, -0.01, -0.063], [-0.01, 11.488, -0.324], [-0.063, -0.324, 11.339]], "sites_fractional": [["N", 0.9881, 0.4946, 0.9955], ["O", 0.0039, 0.0862, 0.173], ["N", 0.9531, 0.1662, 0.8647], ["O", 0.7683, 0.8196, 0.8488], ["N", 0.1396, 0.6596, 0.2838], ["O", 0.6342, 0.779, 0.255], ["O", 0.9517, 0.9794, 0.9407], ["Sc", 0.9538, 0.6614, 0.079], ["Sc", 0.4882, 0.5263, 0.6283], ["Sc", 0.2639, 0.1164, 0.2209], ["O", 0.9727, 0.0206, 0.6963], ["N", 0.7391, 0.9315, 0.5219], ["O", 0.9778, 0.2667, 0.4447], ["N", 0.7698, 0.6839, 0.0093], ["B", 0.8183, 0.6641, 0.3422], ["N", 0.5641, 0.6692, 0.5147], ["Sc", 0.5562, 0.2709, 0.5555], ["B", 0.83, 0.7588, 0.9361], ["Sc", 0.0311, 0.6191, 0.8143], ["Sc", 0.7284, 0.5843, 0.5149], ["O", 0.5274, 0.5906, 0.1623], ["Sc", 0.3343, 0.734, 0.7667], ["Sc", 0.6983, 0.6355, 0.1681], ["B", 0.2414, 0.3862, 0.3394], ["Sc", 0.3901, 0.4887, 0.1218], ["Sc", 0.2388, 0.6041, 0.4175], ["B", 0.5014, 0.2477, 0.2575], ["O", 0.4059, 0.5368, 0.9527], ["O", 0.2423, 0.0666, 0.8681], ["B", 0.686, 0.3315, 0.2984], ["B", 0.8694, 0.3346, 0.4462], ["B", 0.2783, 0.388, 0.5566], ["Sc", 0.2675, 0.4444, 0.8382], ["O", 0.0055, 0.2175, 0.6657], ["Sc", 0.4631, 0.7495, 0.2165], ["Sc", 0.9973, 0.0768, 0.5218], ["B", 0.1097, 0.7601, 0.6203], ["O", 0.201, 0.8239, 0.6713], ["O", 0.3101, 0.4665, 0.288], ["N", 0.4942, 0.643, 0.7866], ["Sc", 0.2672, 0.9917, 0.7049], ["N", 0.5702, 0.1984, 0.7395], ["B", 0.2034, 0.3022, 0.9865], ["N", 0.4506, 0.1365, 0.2627], ["O", 0.7421, 0.5683, 0.3357], ["B", 0.6937, 0.3917, 0.904], ["O", 0.6683, 0.4949, 0.8581], ["O", 0.3918, 0.8986, 0.7849], ["N", 0.1351, 0.7369, 0.0747], ["Sc", 0.9698, 0.34, 0.868], ["B", 0.2179, 0.0859, 0.9844], ["O", 0.7678, 0.6125, 0.6925], ["B", 0.2053, 0.042, 0.4314], ["B", 0.8905, 0.084, 0.9295], ["N", 0.3131, 0.0314, 0.3768], ["O", 0.6448, 0.1279, 0.5089], ["O", 0.2057, 0.1978, 0.041], ["O", 0.2064, 0.2823, 0.2801], ["Sc", 0.3887, 0.9422, 0.9649], ["O", 0.4661, 0.8796, 0.1098], ["O", 0.3952, 0.7154, 0.3827], ["B", 0.4307, 0.0392, 0.3458], ["B", 0.4442, 0.679, 0.4866], ["O", 0.359, 0.6368, 0.5657], ["O", 0.5147, 0.9538, 0.3456], ["N", 0.2287, 0.9965, 0.0667], ["O", 0.201, 0.6014, 0.805], ["B", 0.4796, 0.1362, 0.7034], ["B", 0.993, 0.4341, 0.0908], ["Sc", 0.0641, 0.9107, 0.0554], ["O", 0.5241, 0.0655, 0.0037], ["O", 0.4935, 0.3117, 0.1539], ["O", 0.7091, 0.1083, 0.2483], ["O", 0.828, 0.0913, 0.4233], ["Sc", 0.6683, 0.6651, 0.8317], ["O", 0.6898, 0.3757, 0.1895], ["O", 0.262, 0.396, 0.0304], ["B", 0.0426, 0.0136, 0.2585], ["O", 0.4326, 0.4424, 0.7722], ["Sc", 0.6206, 0.8227, 0.4292], ["O", 0.0314, 0.896, 0.2354], ["O", 0.9509, 0.902, 0.4786], ["Sc", 0.045, 0.375, 0.5865], ["O", 0.3983, 0.3697, 0.5443], ["O", 0.221, 0.3855, 0.6628], ["O", 0.993, 0.3674, 0.1756], ["Sc", 0.9234, 0.8738, 0.7886], ["N", 0.789, 0.2859, 0.3548], ["Sc", 0.5759, 0.0109, 0.1678], ["O", 0.175, 0.0397, 0.549], ["N", 0.1048, 0.0729, 0.3542], ["B", 0.2517, 0.7275, 0.0322], ["N", 0.8671, 0.4286, 0.5299], ["B", 0.838, 0.8605, 0.4868], ["O", 0.6333, 0.4249, 0.5911], ["O", 0.1486, 0.3148, 0.8806], ["N", 0.6229, 0.3364, 0.9865], ["N", 0.9582, 0.7571, 0.9248], ["O", 0.7782, 0.0931, 0.9617], ["O", 0.7874, 0.3351, 0.8475], ["O", 0.9762, 0.46, 0.743], ["B", 0.9798, 0.134, 0.7481], ["B", 0.6038, 0.344, 0.1056], ["Sc", 0.0322, 0.2355, 0.2781], ["B", 0.7304, 0.0495, 0.492], ["O", 0.0127, 0.7441, 0.6905], ["B", 0.7732, 0.1585, 0.3364], ["O", 0.5759, 0.3011, 0.3456], ["N", 0.1999, 0.4176, 0.4593], ["Sc", 0.6305, 0.1632, 0.9106], ["O", 0.3934, 0.0944, 0.6426], ["O", 0.305, 0.6658, 0.1315], ["Sc", 0.0108, 0.7643, 0.3582], ["Sc", 0.7876, 0.443, 0.7007], ["B", 0.1828, 0.6853, 0.1786], ["O", 0.3091, 0.7733, 0.9456], ["N", 0.8849, 0.6832, 0.2422], ["B", 0.4581, 0.5419, 0.8467], ["N", 0.8123, 0.7385, 0.4508], ["O", 0.114, 0.7074, 0.5099]]}, "run_times": ["r²SCAN and HSE06 on the channel's crystal in our DFT code (4 atoms): 11 s on 16 vCPUs (Intel Xeon).", "melt, quench and vibrations of the glass with PET-MAD, 6 runs (120 atoms): 2,252 to 2,642 s each on 4 vCPUs (AMD EPYC).", "r²SCAN relaxation of the glass in our DFT code, 6 runs (120 atoms): 533 to 1,695 s each on 16 vCPUs (AMD EPYC, Intel Xeon).", "levels of the glass in our DFT code, once with HSE06 and twice with dielectric-dependent PBE0, 6 runs (120 atoms): 348 to 788 s each on 16 vCPUs (Intel Xeon).", "melt and quench of the insulator on the channel with PET-MAD, 10 runs (305 atoms): 842 to 1,966 s each on 16 vCPUs (AMD EPYC, Intel Xeon).", "r²SCAN relaxation of the stack in our DFT code, 10 runs (395 atoms): 420 to 1,782 s each on 16 vCPUs (Intel Xeon)."]}